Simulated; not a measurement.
{"fragment": "O2", "formula": "O2", "covered_by": "C2H5*, 8 in the cell, or 5.9 a nm²", "face": "Ru(10-15)", "about": "Part of a network of reactions for the thermal atomic layer deposition of Ru on itself. The slab was cut from the crystal at rev-vdW-DF2's lattice (a = 2.711, c = 4.276 Å), and is 7.2 Å thick, with its lowest 50% of atoms held. It has narrow (0001) terraces, between steps of both close-packed sorts. In rev-vdW-DF2's tests of this slab with Cl, CO and an adatom, a finer k-mesh than the energies' moved an energy of adsorption by up to 0.01 eV (0.6%), a wider cell (where the site was the same) by 0.01 eV (0.6%), and more held layers by 0.13 eV (7.0%), where the percentages are of those energies' mean size.", "method": "Plane-wave PAW DFT in our DFT code. rev-vdW-DF2 made the structures and vibrations, from starts that learned potentials proposed, and r²SCAN+rVV10, optB88-vdW and RPBE are single points on those structures. optB88-vdW is close kin to rev-vdW-DF2, so their agreement shows little. RPBE has no dispersion, so it binds large fragments too weakly, to the slab and to each other. A star marks what is adsorbed. Energies are electronic, with no zero-point energy unless they say so. PET-MAD ran with D3 dispersion. The slab is Ru80, with its lowest 40 atoms held, in a cell of 1.35 nm² by 25 Å, with a dipole correction. Its k-mesh is 2×2 shifted for structures and 3×3 for energies, which are extrapolated from a Gaussian smearing of 0.2 eV. Each energy had a search for lower electronic states. rev-vdW-DF2's also tested for a magnet, and the other methods have spin only where it found one. In a bond or a structure the slab's atoms are marked (s) and the layer's (l), and z is from the slab's highest atom under the layer alone. Atoms count as bonded within 1.22 times the sum of their covalent radii plus 0.1 Å, and hollows of different stacking aren't told apart. Wavenumbers are with the slab held still, so by the reduced mass the stretch of a bond to one of its atoms is too low, by up to about half where that atom is much the lighter. The layer is held still too, so the stretch of a heavy atom's bond to one of its light atoms can be several times too low. The layer's copies are spectators, and whatever the equation names is added to them. Every structure has that same count, which stay whole on the slab but are arranged anew, and its energy is taken against the layer alone, as its own search arranged it, which needn't be the lowest way. What is added can squeeze the spectators into the rest of a small cell, which can cost more than on a wide face at this coverage. Only a metal atom that is added, bare or in a complex, may bond to spectators, and not if one of its ligands is their like. Any other bond to one counts as another species, and so as another step. Whether such a layer would form, or last at a process's temperature, isn't tested here.", "the_layer_alone_in_rev-vdW-DF2": {"copies_by_their_bonds": {"C to 2 Ru; H to 1 Ru": 3, "C to 1 Ru": 2, "C to 3 Ru; H to 1 Ru (×2)": 1, "C to 2 Ru": 1, "C to 3 Ru": 1}}, "known_errors": ["Against 9 binding energies of H, O and small molecules on Ru, Rh and Ir, derived from measurements, the mean absolute error was 0.33 eV (29% of the mean size) in rev-vdW-DF2, 0.49 (43%) in r²SCAN+rVV10, 0.33 (29%) in optB88-vdW and 0.29 (25%) in RPBE. In rev-vdW-DF2, all of them were too strong. RPBE's error is mostly that of NH₃ and two alkanes, which it binds too weakly or not at all. In rev-vdW-DF2, 7 differences between them of over 0.2 eV (0.61 on average) were 25% off, and 100% had the right sign. So rev-vdW-DF2 missed our pass mark (0.2 eV and 25%, with differences under 50% off and 85% right in sign). Trends between faces are barely tested. No measured case had a halogen, a precursor or a large ligand, or was on Mo or a compound.", "That check is of clean faces. Among spectators only two values were checked, water's binding among O on Ru and CO's barrier to burning among O on Rh (with 0.44 of a layer, against the measured 0.5), and the mean absolute error was 0.18 eV (20% of the mean size) in rev-vdW-DF2, 0.33 (37%) in r²SCAN+rVV10, 0.18 (21%) in optB88-vdW and 0.27 (30%) in RPBE. These are too few for a pass.", "A lower arrangement may exist. A fragment that is no step's reactant has seldom had such a start.", "Of 161 random states and tops on covered faces, a search twice as long from another seed found one lower by over 0.1 eV for 29 (18%), by 1.12 eV at most, and only a higher one for 25. It found one for 1 of the 2 that had none.", "In 14 random cases with no spin in the narrower cells, VASP's r²SCAN+rVV10 gave the saddles' heights over their two ends within 0.008 eV of this program's on average (1.0% of their mean size), and 0.04 eV at worst."], "search": "The learned potential PET-MAD relaxed 56 starts, and then 32 changes to the lowest. The starts brought the free molecule down onto the layer or into a hole in it, or took its poses from the clean face, so a lower form may lie behind a barrier. Some were set aside, as it broke up (6 starts); a spectator broke up (1 start). Another learned potential relaxed the lowest again. DFT relaxed 5 of the proposed structures.", "reaction": "O2(g) → O2*", "its_energy_eV": {"covered": {"rev-vdW-DF2": -2.1, "r²SCAN+rVV10": -2.09, "optB88-vdW": -2.11, "RPBE": -0.96, "range": "1.15 eV, 63% of their mean size (0.02 eV without RPBE)", "signs": "agree"}, "clean": {"rev-vdW-DF2": -2.83, "r²SCAN+rVV10": -2.8, "optB88-vdW": -2.86, "RPBE": -2.23}}, "rise_from_the_clean_face_eV": {"rev-vdW-DF2": 0.73, "r²SCAN+rVV10": 0.71, "optB88-vdW": 0.75, "RPBE": 1.26, "range": "0.55 eV, 64% of their mean size (0.04 eV without RPBE)", "signs": "agree"}, "in_rev-vdW-DF2": {"bonded": "O to 1 Ru; O to 2 Ru", "bonded_on_the_clean_face": "O to 1 Ru (×2)", "bonds_to_the_slab_Å": {"O1–Ru(s)": [2.02], "O2–Ru(s)": [2.11, 2.2]}, "own_bonds_Å": {"O1–O2": 1.48}, "bader_charge_e": -0.97, "bader_charges_e": {"O1": -0.48, "O2": -0.49}, "work_function_eV": {"the_layer_alone": 3.86, "with_it": 3.92}, "wavenumbers_cm-1": "160 207 267 388 462 627", "to_the_nearest_spectators_Å": ["O1–H(l) 2.34", "O2–H(l) 2.43", "O1–H(l) 2.86"], "structure_Å": "O1 0.00 0.00 0.88; O2 -0.82 1.23 0.90; Ru(s) -0.31 -0.58 -1.03; Ru(s) -0.63 2.06 -1.03; Ru(s) -2.56 0.54 -0.26; H(l) 0.65 -2.24 1.03; H(l) 1.01 2.81 1.13; H(l) -1.74 -2.20 1.45"}, "doubts": ["Some of these results are doubtful; see the notes after them."], "notes_on_the_results": {"doubts": ["On PET-MAD 7 of 56 starts of O2* broke up, so it may split where it reaches the slab, as most of those starts put it in a ready hole in the layer. Its state is only the lowest that stayed whole.", "In rev-vdW-DF2 2 of 3 starts of O2* on the clean face didn't stay as they were. The lowest of those became 2 O*, 2.82 eV below the given state, which may be short-lived.", "On PET-MAD 13 of 40 starts of O2* on the clean face broke up, so it may split as it lands. Its state is only the lowest that stayed whole."]}, "run_times": ["a search for a fragment's layers with the learned potential PET-MAD (178 atoms): 8,970 s on 16 vCPUs (AMD EPYC).", "anneals by molecular dynamics, and relaxations with a learned potential, and not DFT (136 atoms): 132 s on one shared H100.", "relaxations with a learned potential, and not DFT, 2 runs (136 to 138 atoms): 2 to 3 s each on one shared H100.", "rev-vdW-DF2 relaxation of a slab in our DFT code, 10 runs (136 to 138 atoms): 189 to 775 s each on 16 vCPUs (AMD EPYC, Intel Xeon).", "rev-vdW-DF2 single point on a slab in our DFT code, with a search for lower electronic states, 4 runs (136 to 138 atoms): 41 to 1,487 s each on 16 vCPUs (AMD EPYC, Intel Xeon).", "a search for a fragment's poses with the learned potential PET-MAD (82 atoms): 227 s on 16 vCPUs (AMD EPYC).", "a search for a fragment's poses among spectators with the learned potential PET-MAD (138 atoms): 644 s on 16 vCPUs (AMD EPYC).", "r²SCAN+rVV10 single point on a slab in our DFT code, with a search for lower electronic states, 2 runs (136 to 138 atoms): 219 to 516 s each on 16 vCPUs (AMD EPYC, Intel Xeon).", "optB88-vdW single point on a slab in our DFT code, with a search for lower electronic states, 2 runs (136 to 138 atoms): 66 to 159 s each on 16 vCPUs (AMD EPYC, Intel Xeon).", "RPBE single point on a slab in our DFT code, with a search for lower electronic states, 2 runs (136 to 138 atoms): 96 to 104 s each on 16 vCPUs (AMD EPYC, Intel Xeon).", "rev-vdW-DF2 force constants of an adsorbate by finite differences in our DFT code (138 atoms): 329 s on 16 vCPUs (AMD EPYC)."]}